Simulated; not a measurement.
{"formula": "La2Cu2Zn", "space_group": "Cmmm", "property": "optical response and colour of a metal", "method": {"name": "r²SCAN", "program": "dft", "known_error": "In our tests on 21 metals, its reflectance near 633 nm missed the measured one by 4 percentage points in the median, but by 19 to 28 in copper, TiN and AuAl₂, and in an earlier test by 38 in VN."}, "notes": ["The spectrum is that of independent particles, without local fields or spin–orbit coupling. The free electrons' damping isn't calculated, but taken as 0.1 eV. The transitions between bands are smeared by 0.1 eV, and their lifetimes, which would smooth peaks and dips, are left out.", "A reflectance is a flat surface's at normal incidence, and the colour is that of its mirror reflection in daylight. They and ε are means over polarisations. The film is free-standing and has that mean ε, and the sunlight is AM1.5G. The sphere is far smaller than the wavelength, and a value for a range is a mean over photon energy.", "r²SCAN puts the filled d bands of Cu too high, so any transitions from them begin too low, in a true metal by some tenths of an eV. r²SCAN misplaces the f levels of La, so the transitions from or to them are unreliable.", "The lowest plasmon is taken as the first energy at which ε₁ rises through zero with an ε₂ under 2, or under 5 if that zero is sharp. The strongest peak of energy loss can lie far higher. Over 8 eV ε₁ often grazes zero, so the plasmon can be many eV wide, and another zero could have counted. Its energy hasn't been tested against measurement."], "structure": {"cell": {"a": 4.093, "b": 14.441, "c": 3.865}, "sites": [["La", "4i", 0, 0.1221, 0], ["Cu", "4j", 0, 0.2977, 0.5], ["Zn", "2c", 0.5, 0, 0.5]], "relaxed_in": "r²SCAN", "starting_structure": "a calculated one, made by putting other elements into a structure from the Materials Project or the Crystallography Open Database and relaxing it with the learned potential PET-OMat"}, "values": {"unscreened_plasma_energy_of_free_electrons_eV": 3.99, "least_unscreened_plasma_energy_over_polarisations_eV": 3.53, "polarisation_of_plasmon_and_onset": "along a", "lowest_plasmon_eV": 11.64, "interband_onset_eV": null, "reflectance_percent": {"450 nm": 53, "550 nm": 62, "633 nm": 66, "650 nm": 67}, "permittivity_at_633_nm": {"ε1": -11, "ε2": 15}, "interband_ε2": {"0.5 eV": 78, "0.75 eV": 59, "1 eV": 40, "1.25 eV": 34, "1.5 eV": 25, "2 eV": 14, "3 eV": 7.8, "5 eV": 6.3}, "plasmonic_quality_−ε1/ε2_at_633_nm": 0.72, "colour_CIELAB": {"L*": 83, "a*": -1, "b*": 9, "C*": 9}, "sunlight_absorbed_by_an_opaque_piece_percent": 35, "daylight_through_a_10_nm_film_percent": 32, "width_of_hyperbolic_range_eV": 0.0, "absorption_of_a_small_sphere_in_water_um2_per_um3": {"400 to 700 nm": 24, "700 to 1350 nm": 4.6}, "mean_interband_ε2_from_800_to_2500_nm": 45}, "ground_state": {"method": "r²SCAN", "program": "dft", "energy_above_hull_meV_per_atom": 21, "magnetic_order": "none"}, "notes_on_the_results": {"notes": ["The free electrons' plasma energy is 3.99 eV (4.5 along a, 3.5 along b and 3.8 along c). The plasmon is given for light polarised along a, where the crystal conducts best. That polarisation's ε₁ first rises through zero at 4.94 eV, but with an ε₂ of 5.7 that is too damped to count as a plasmon. The lowest zero that is sharp, or has little loss, is the plasmon at 11.64 eV.", "For light polarised along a, the ε₂ of the transitions between bands is already over 1 at 0.3 eV, the lowest energy that is looked at, so no onset is given. A clear window, in which it stays under 1 just above the plasmon, is looked for only where the plasmon lies under 5 eV.", "At 633 nm, by axis, ε is −13 + 15i along a, −6.7 + 15i along b and −12 + 15i along c. Depending on the polarisation, it reflects 70% along a, 60% along b and 69% along c, a contrast of 11 points by the unrounded values.", "The absorption of a small sphere of it in water has no strong, clear peak between 0.5 and 5 eV, but rises to 70 μm² per μm³ by 5 eV. The sphere's plasmon needs ε₁ near −3.5 and a small ε₂.", "From 3.03 eV to 3.20 eV, ε₁ is negative for one polarisation and positive for another, and that is the widest of several such stretches. But to count as hyperbolic it has to be larger in size than ε₂ in both, and no such range is 0.05 eV wide. Within that stretch it comes nearest at 3.12 eV, where ε is −3.6 + 7.6i along a, −0.40 + 7.5i along b and 0.36 + 10i along c.", "The remaining notes are on the crystal's structure and ground state.", "The crystal's relaxation began in space group C2/m with 10 atoms in the primitive cell, and ended within 0.03 Å of the higher symmetry of space group Cmmm."]}, "run_times": {"this_property": ["r²SCAN single point with independent-particle optics (5 atoms, 512 k-points, 256-point k-mesh for the optics, 95 bands, k·p interpolation between the k-points): 67 s on 4 vCPUs (AMD EPYC)."]}}